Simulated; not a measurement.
{"formula": "Al2(HPO3)3", "space_group": "P6_3/m", "property": "band gap", "method": {"name": "HSE06, without phonons or spin–orbit coupling, but for the values that name the coupling", "program": "dft"}, "structure": {"cell": {"a": 7.878, "c": 7.105}, "sites": [["Al", "4f", "1/3", "2/3", 0.0555], ["H", "6h", 0.0152, 0.1764, 0.25], ["P", "6h", 0.3612, 0.0495, 0.25], ["O", "6h", 0.1367, 0.5175, 0.25], ["O", "12i", 0.1654, 0.7217, 0.571]], "relaxed_in": "r²SCAN", "starting_structure": "a measured one from the Crystallography Open Database"}, "values": {"band_gap_eV": 8.33, "gap_type": "indirect", "valence_top_at": "M", "conduction_bottom_at": "Γ", "least_direct_gap_eV": 8.36, "least_direct_gap_at": "Γ", "band_gap_with_spin_orbit_eV": 8.33}, "ground_state": {"method": "r²SCAN", "program": "dft", "energy_above_hull_meV_per_atom": 0, "band_gap_eV": 7.27, "magnetic_order": "none"}, "notes_on_the_results": {"notes": ["Spin–orbit coupling doesn't change the gap in r²SCAN on this structure, and so is taken not to change HSE06's."], "on_the_method": {"known_error": "In our tests on 19 crystals other than halides to which it gave over 6 eV, HSE06 missed the measured gap, mostly an edge of absorption, by 0.65 eV on average, and was usually too narrow."}}, "run_times": {"this_property": ["HSE06 single point with band energies (34 atoms, 3×3×3 k-mesh, bands at 4 k-points): 31 s on 16 vCPUs (AMD EPYC).", "r²SCAN+SOC single point with band energies (34 atoms, 36 k-points, with a search for the band edges over many further k-points): 14 s on 16 vCPUs (AMD EPYC).", "Together these used 12 vCPU-minutes.", "Of these, the runs added for a study of the band edges with spin–orbit coupling (methods run: r²SCAN+SOC) used 3.7 vCPU-minutes.", "A calculation may also rest on runs that weren't added for it."]}}